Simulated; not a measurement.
{"material": "amorphous Sn₃₄In₃₁Al₂₇Ga₈ oxide", "family": "amorphous oxide semiconductors", "design": {"base": "Sn", "second": "Ga", "second_percent": 8, "third": "In", "third_percent": 31, "fourth": "Al", "fourth_percent": 27}, "nominal_atomic_percent": {"Al": 10.11, "Ga": 3.0, "In": 11.61, "O": 62.55, "Sn": 12.73}, "method": "One cell of this glass, which learned potentials quenched from the melt and DFT then relaxed. One cell's values scatter about the glass's. Springs kept the hot anions from pairing. So fast a quench leaves more disorder than a real glass has, and the composition may really crystallise or unmix. VASP then calculated the cells in r²SCAN+rVV10 at one k-point, without spin. A cell counts as relaxed if no force is over 0.15 eV/Å. A learned potential proposes how the ions follow a strain or a field, and directions in which it slides are pinned. That can leave one cell's modulus a fifth too high. The moduli are Voigt's averages, an upper bound. Neighbours are counted within 1.32 times the cation's usual distance to its three nearest anions, and their means are over the cations. The mean bond length averages each kind of bond's median. The formation energy is from the elements' crystals and molecules, whose runs had their own cutoff and k-meshes, with no correction. The electrons' responses are plain r²SCAN's. ε∞ is from our DFT code, by perturbation theory on a 3×3×3 mesh, with the cells as VASP had relaxed them. The ions' part of κ is VASP's, with Born charges from a finite field at one k-point. The spectrum is VASP's, of independent electrons on a 3×3×3 mesh, with the empty bands raised by HSE06's shift. Tauc's line is fitted where α is 30,000 to 200,000 per cm, and no gap is given where it ends well below the cells' lowest transitions. The index is at 633 nm, from our DFT code's ε∞, with that spectrum's dispersion.", "check_against_measurements": {"summary": "Against measurements on dense films and bulk glasses of oxides and oxynitrides, this method's mean error, and its root-mean-square error in a change, were: density 1% low and 5% (45 cases); Young's modulus 18% low and 21% (29 cases); index 1% high and 3% (34 cases); dielectric constant κ 3% low and 37% (76 cases); Tauc gap 13% low and 23% (31 cases, and 1 with no value). Over amorphous materials of all sorts, they were 1% high and 2% for 50 bond lengths, and 1% high and 13% for 53 coordination numbers. No formation energy or thermal conductivity was compared. Those cases had ε∞ from VASP's finite field at one k-point, so the index and κ with our DFT code's ε∞ haven't been compared with measurements.", "properties": {"density": {"bar": "met", "least_change_taken_as_resolved": "12%"}, "Young's modulus": {"bar": "missed, with an error in a change of 21% (23% among films), against a bar of 11% and 64% for predicting no change", "least_change_taken_as_resolved": "26%"}, "refractive index": {"bar": "missed, with an error in a change of 4.1% among films, against a bar of 3.5% and 19% for predicting no change", "least_change_taken_as_resolved": "7%"}, "dielectric constant κ": {"bar": "missed, with an error in a change of 37% (45% among films), against a bar of 15% and 90% for predicting no change", "least_change_taken_as_resolved": "57%"}, "mean bond length": {"bar": "missed, with an error in a change of 2.7% among films, against a bar of 2% and 22% for predicting no change", "least_change_taken_as_resolved": "4%"}, "mean coordination number": {"bar": "missed, with an error in a change of 13% (15% among films), against a bar of 10% and 69% for predicting no change", "least_change_taken_as_resolved": "17%"}}}, "atoms_in_the_cell": {"Al": 10, "Ga": 3, "In": 11, "O": 62, "Sn": 13}, "density_g_per_cm3": 5.746, "youngs_modulus_gpa": 123.842, "mean_coordination": 5.378, "mean_bond_length_angstrom": 2.023, "formation_energy_ev_per_atom": -2.141, "static_dielectric_constant": 12.203, "refractive_index": 2.004, "bulk_modulus_gpa": 108.981, "shear_modulus_gpa": 47.246, "electronic_dielectric_constant": 3.861, "hse06_gap_between_levels_at_gamma_ev": 2.665, "failures": [], "structure_from_the_learned_potential": {"cubic_cell_side_angstrom": 10.742, "positions_angstrom": {"Al": [[9.373, 4.895, 10.594], [2.209, 1.955, 7.342], [9.349, 9.098, 7.45], [8.049, 6.253, 8.408], [10.221, 3.526, 7.96], [7.832, 7.312, 5.402], [5.666, 9.314, 4.928], [6.0, 1.719, 4.654], [6.13, 6.367, 10.479], [1.567, 7.993, 7.336]], "Ga": [[2.803, 6.466, 1.661], [6.161, 9.596, 10.115], [4.388, 4.282, 0.862]], "In": [[7.473, 4.315, 5.716], [9.118, 8.025, 10.654], [4.978, 6.726, 7.063], [8.306, 6.377, 2.574], [4.509, 1.418, 1.938], [7.832, 2.918, 2.519], [0.283, 4.839, 2.671], [3.969, 10.074, 7.609], [2.148, 4.918, 6.049], [5.186, 5.372, 3.549], [7.824, 10.191, 2.274]], "O": [[10.557, 2.13, 9.436], [6.963, 6.211, 4.201], [5.316, 10.579, 0.708], [8.175, 8.213, 1.715], [9.006, 7.78, 8.544], [6.287, 6.784, 8.703], [5.389, 4.52, 9.825], [8.303, 3.64, 0.532], [5.498, 2.134, 8.601], [7.871, 1.798, 9.163], [5.711, 4.713, 6.86], [3.335, 10.474, 2.489], [5.866, 2.832, 1.194], [9.025, 4.644, 8.824], [2.568, 2.763, 8.91], [6.827, 1.125, 3.125], [3.235, 3.145, 6.471], [4.04, 7.382, 2.827], [8.992, 4.522, 3.245], [1.499, 9.202, 4.227], [3.088, 5.626, 0.048], [0.545, 4.47, 10.387], [3.849, 6.053, 5.171], [3.532, 4.787, 2.459], [9.408, 1.932, 3.73], [1.432, 6.944, 5.9], [0.266, 9.095, 6.804], [9.064, 0.975, 1.185], [0.945, 4.133, 4.549], [9.366, 7.189, 4.277], [0.524, 2.907, 1.749], [3.349, 5.48, 7.992], [6.987, 2.235, 6.085], [1.478, 6.594, 2.942], [2.743, 8.352, 0.834], [1.275, 7.542, 9.046], [2.772, 0.52, 6.451], [6.078, 9.265, 3.213], [0.782, 4.761, 7.705], [3.902, 9.203, 4.949], [5.869, 10.106, 8.393], [10.476, 9.59, 10.111], [1.221, 0.576, 0.781], [3.323, 2.686, 0.722], [2.601, 10.581, 9.087], [1.16, 1.221, 4.106], [0.532, 2.163, 6.959], [5.537, 8.048, 0.178], [8.607, 8.961, 5.84], [3.348, 8.167, 7.375], [9.954, 6.064, 1.126], [7.905, 9.892, 10.488], [7.951, 6.204, 10.354], [4.296, 1.584, 4.077], [5.846, 5.605, 1.358], [8.789, 10.685, 7.932], [9.83, 10.039, 3.154], [8.112, 6.108, 6.646], [6.205, 8.001, 5.911], [9.304, 3.502, 6.386], [5.878, 0.106, 5.792], [6.306, 3.539, 4.04]], "Sn": [[2.683, 7.558, 4.405], [4.423, 3.73, 8.023], [6.952, 0.879, 7.509], [10.721, 1.025, 2.417], [9.315, 0.581, 9.915], [1.458, 2.55, 10.683], [1.696, 9.572, 10.452], [6.729, 3.033, 10.148], [10.336, 8.848, 4.699], [4.578, 9.004, 1.787], [2.848, 0.171, 4.436], [10.588, 2.601, 5.14], [1.762, 5.607, 9.264]]}}, "structure_relaxed_by_dft": {"cubic_cell_side_angstrom": 10.732, "positions_angstrom": {"Al": [[9.379, 4.885, 10.578], [2.197, 1.965, 7.344], [9.355, 9.111, 7.413], [8.069, 6.262, 8.388], [10.185, 3.495, 7.938], [7.843, 7.304, 5.403], [5.678, 9.307, 4.951], [5.962, 1.735, 4.67], [6.205, 6.368, 10.519], [1.535, 7.975, 7.331]], "Ga": [[2.795, 6.454, 1.643], [6.181, 9.553, 10.085], [4.25, 4.141, 0.76]], "In": [[7.482, 4.344, 5.677], [9.189, 8.017, 10.625], [4.989, 6.74, 7.086], [8.131, 6.372, 2.494], [4.577, 1.383, 1.965], [7.793, 2.938, 2.528], [0.178, 4.891, 2.718], [3.94, 10.054, 7.601], [2.133, 4.915, 6.006], [5.226, 5.381, 3.519], [7.804, 10.186, 2.306]], "O": [[10.526, 2.1, 9.412], [6.947, 6.19, 4.291], [5.47, 10.542, 0.781], [8.228, 8.264, 1.681], [9.053, 7.778, 8.5], [6.319, 6.808, 8.716], [5.398, 4.636, 9.955], [8.317, 3.629, 0.548], [5.486, 2.232, 8.658], [7.816, 1.752, 9.196], [5.74, 4.744, 6.895], [3.372, 10.437, 2.478], [5.818, 2.875, 1.161], [8.964, 4.578, 8.808], [2.537, 2.792, 8.913], [6.768, 1.136, 3.116], [3.225, 3.143, 6.462], [4.049, 7.36, 2.826], [8.907, 4.545, 3.281], [1.511, 9.181, 4.179], [3.002, 5.548, 0.038], [0.489, 4.441, 10.331], [3.853, 6.032, 5.162], [3.643, 4.796, 2.365], [9.351, 1.929, 3.731], [1.419, 6.939, 5.883], [0.286, 9.112, 6.771], [9.018, 0.929, 1.166], [0.92, 4.111, 4.531], [9.341, 7.164, 4.211], [0.466, 2.929, 1.75], [3.342, 5.479, 7.984], [6.893, 2.291, 6.126], [1.509, 6.548, 2.969], [2.75, 8.322, 0.828], [1.237, 7.494, 9.024], [2.757, 0.528, 6.456], [6.103, 9.204, 3.247], [0.749, 4.74, 7.657], [3.908, 9.203, 4.968], [5.826, 10.164, 8.396], [10.517, 9.597, 10.041], [1.184, 0.571, 0.809], [3.255, 2.559, 0.744], [2.675, 10.593, 9.154], [1.133, 1.207, 4.103], [0.52, 2.145, 6.953], [5.492, 8.017, 0.16], [8.617, 8.946, 5.803], [3.319, 8.146, 7.384], [9.945, 6.051, 1.139], [7.947, 9.804, 10.321], [8.02, 6.209, 10.303], [4.259, 1.587, 4.089], [6.232, 5.79, 1.532], [8.798, 10.719, 7.848], [9.81, 10.054, 3.189], [8.161, 6.104, 6.641], [6.22, 8.017, 5.96], [9.265, 3.452, 6.372], [5.903, 0.122, 5.768], [6.266, 3.525, 4.036]], "Sn": [[2.707, 7.552, 4.412], [4.414, 3.756, 7.985], [6.95, 0.892, 7.499], [10.67, 1.038, 2.417], [9.294, 0.553, 9.882], [1.398, 2.532, 10.678], [1.715, 9.596, 10.489], [6.754, 3.102, 10.131], [10.339, 8.798, 4.659], [4.62, 8.97, 1.798], [2.828, 0.167, 4.425], [10.564, 2.573, 5.133], [1.719, 5.57, 9.217]]}}, "run_times": ["r²SCAN response to a field in our DFT code, 4 runs (96 to 104 atoms): 25 to 27 s each on one H100."]}